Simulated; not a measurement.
{"reaction": "BiMe2(SH) → BiMe2 + SH", "what": "Loss of SH from dimethyl(sulfanyl)bismuth as a radical, in the gas", "ligands": {"Me": "methyl", "SH": "sulfanyl"}, "about": "Each species is calculated as one uncharged molecule in vacuum, in its lowest form found, whatever its form in a real solid, liquid or vapour. Molecules are chosen to fill series, and some have never been made.", "series": ["Loss of SH from MMe2(SH) as a radical, in the gas", "Loss of X from BiMe2X as a radical, in the gas", "Loss of SH from Bi(SH)Z2 as a radical, in the gas"], "method": {"program": "The DFT code, in Gaussian basis sets, with all electrons and scalar relativity (X2C).", "structures": "Shapes, conformers and spins were searched with the learned potential OrbMol-v2. The lowest few of each spin were then relaxed in PBE0-D3(BJ), which also gave the harmonic vibrations. That used x2c-TZVPPall on C and H, and the energies' basis on other atoms.", "energies": "Single points on those structures, each with a search for lower electronic states, in x2c-TZVPPall (quadruple zeta from K on) with added diffuse functions, and with no counterpoise correction. Open shells are unrestricted, and so is a singlet where that lowers it. Each species has the spin that is lowest in ωB97M-V, which is the main method. ωB97M(2) is a double hybrid.", "CCSD(T)": "On restricted Hartree–Fock orbitals, in x2c-TZVPPall, plus MP2's change on going to x2c-QZVPPall with added diffuse functions. Hf to Hg instead have cc-pwCVTZ-PP and cc-pwCVQZ-PP, with core potentials. The valence is correlated, with any shells just under it, and the rest is frozen. It isn't extrapolated to a complete basis.", "thermal_terms": "An ideal gas at 1 bar, of rigid rotors with PBE0-D3(BJ)'s unscaled harmonic vibrations. The entropy of modes under about 100 cm⁻¹ is damped by Grimme's formula. Only one conformer counts, so entropies and free energies of floppy molecules are rough. All the methods share these terms, and the spin–orbit shift.", "charges_and_bond_orders": "Intrinsic charges and spin populations come from the DFT code's own form of intrinsic atomic orbitals, and bond orders are Wiberg–Mayer indices in similar orbitals.", "spin_orbit_coupling": "Its shift is that of self-consistent two-component PBE0, in a triple-zeta basis with spin–orbit core potentials on heavy atoms. A light degenerate radical has its first-order lowering instead, and a free F, Cl or Br atom has its hydride's shift plus that lowering (an atom's from the DFT code's built-in PBE atom)."}, "check_against_measurements": "This reaction counts as unchecked, as the check had too few cases like it. On 36 measured main-group bond enthalpies (nearly all to H, halogens or alkyls, and none of them to Ga or In), ωB97M-V is off by a mean of 10 kJ/mol (3.1%), and passes the marks that were set beforehand.", "check_of_the_search": "Of 139 random reactions that were searched again, with 2.5 times the effort and other random starts, 0 of 263 species and 2 of 32 saddles came out over 4 kJ/mol lower. The largest fall in a barrier was 41 kJ/mol (13%). The reaction enthalpies moved by a mean of 0.1 kJ/mol (0.04%). That leaves out 1 whose repeat hadn't ended.", "products_less_reactants": {"enthalpy_at_298_K_kJ_per_mol": {"ωB97M-V": 245.2, "PBE0-D3(BJ)": 249.5, "r²SCAN-D4": 244.3, "ωB97M(2)": 248.8, "CCSD(T)": 243.4}, "agreement": "The 5 values agree on its sign. They span 6 kJ/mol, or 2% of ωB97M-V's.", "its_parts_kJ_per_mol": {"ωB97M-V electronic energy": 261.9, "spin–orbit shift": -10.1, "PBE0-D3(BJ) zero-point energy": -9.3, "heating to 298 K": 2.6}, "PBE0-D3(BJ)_entropy_at_298_K_J_per_mol_K": 141, "ωB97M-V_Gibbs_energy_at_1_bar_kJ_per_mol": {"298 K": 203, "500 K": 174, "700 K": 145}, "D3(BJ)_dispersion's_part_of_PBE0's_value_kJ_per_mol": 8.8}, "the_broken_bond_in_PBE0-D3(BJ)": {"ligand": "SH", "distances_Å": {"Bi–S": 2.528}, "bond_order": 0.92, "relaxed_force_constant_N_per_m": 161, "ligand's_intrinsic_charge_e": -0.3, "ligand's_Bader_charge_e": -0.43, "electronic_energy_to_part_the_unrelaxed_fragments_kJ_per_mol": 266, "their_relaxation_afterwards_kJ_per_mol": {"the rest": -1, "the ligand": 0}}, "ceilings_on_the_rate": {"method": "A rough ceiling, as no path was searched: the equilibrium constant, times the rate at which the two products would rejoin if every collision of hard spheres 5 Å across did so, and at most kT/h. A barrier to rejoining, a change of spin or the need to line up makes the real rate lower, perhaps by powers of ten. It's the forward rate alone, in the high-pressure limit, so a small molecule at a reactor's pressure can be far slower, and a surface far faster. The rates aren't checked against measurements, and an error of 10 kJ/mol changes one 8-fold at 300 °C. The methods share their entropies, whose error can be tenfold too, and isn't in the spread.", "200 °C": {"log10_of_the_rate_per_s": {"ωB97M-V": -9.8, "PBE0-D3(BJ)": -10.2, "r²SCAN-D4": -9.7, "ωB97M(2)": -10.2, "CCSD(T)": -9.6}, "spread_across_methods_in_powers_of_ten": 0.7, "in_ωB97M-V": {"set_by": "the products' parting", "ΔH_kJ_per_mol": 244, "log10_of_the_prefactor_of_exp(−ΔH/RT)_per_s": 17.2}}, "300 °C": {"log10_of_the_rate_per_s": {"ωB97M-V": -5.1, "PBE0-D3(BJ)": -5.5, "r²SCAN-D4": -5.0, "ωB97M(2)": -5.4, "CCSD(T)": -4.9}, "spread_across_methods_in_powers_of_ten": 0.6, "in_ωB97M-V": {"set_by": "the products' parting", "ΔH_kJ_per_mol": 244, "log10_of_the_prefactor_of_exp(−ΔH/RT)_per_s": 17.2}}, "400 °C": {"log10_of_the_rate_per_s": {"ωB97M-V": -1.8, "PBE0-D3(BJ)": -2.1, "r²SCAN-D4": -1.7, "ωB97M(2)": -2.0, "CCSD(T)": -1.6}, "spread_across_methods_in_powers_of_ten": 0.5, "in_ωB97M-V": {"set_by": "the products' parting", "ΔH_kJ_per_mol": 243, "log10_of_the_prefactor_of_exp(−ΔH/RT)_per_s": 17.1}}}, "species": [{"species": "BiMe2(SH)", "name": "dimethyl(sulfanyl)bismuth", "formula": "C2H7BiS", "spin": "singlet", "starts_relaxed": {"by the learned potential": 24, "by DFT, until clearly higher": 2}, "in_PBE0-D3(BJ)": {"bonds_to_the_centre": [{"ligand": "Me", "count": 2, "distances_Å": {"Bi–C": 2.245}, "bond_order": 0.94, "relaxed_force_constant_N_per_m": 182, "ligand's_intrinsic_charge_e": -0.23}, {"ligand": "SH", "count": 1, "distances_Å": {"Bi–S": 2.528}, "bond_order": 0.92, "relaxed_force_constant_N_per_m": 161, "ligand's_intrinsic_charge_e": -0.3}], "angles_degrees": {"C–Bi–C": [92], "C–Bi–S": [93, 94]}, "centre's_charge_e": {"intrinsic": 0.75, "Bader": 1.02}, "dipole_moment_D": 2.46, "highest_filled_level_eV": -6.8, "orbital_gap_eV": 5.77, "zero_point_energy_kJ_per_mol": 211.6, "entropy_at_298_K_J_per_mol_K": 387, "strongest_harmonic_infrared_bands_[cm⁻¹,km/mol]": [[311, 26], [483, 38], [765, 15], [1452, 15], [3063, 22]], "atoms_Å": "Bi 0.000 0.000 0.000; C 0.566 -1.468 -1.601; H 0.815 -2.421 -1.138; H 1.428 -1.082 -2.141; H -0.275 -1.593 -2.283; C 0.072 1.731 -1.427; H 0.018 2.660 -0.862; H -0.773 1.662 -2.112; H 1.007 1.687 -1.983; S 2.383 0.343 0.771; H 2.086 0.159 2.066"}}, {"species": "BiMe2", "name": "dimethylbismuth", "formula": "C2H6Bi", "spin": "doublet", "⟨S²⟩_in_ωB97M-V": 0.753, "starts_relaxed": {"by the learned potential": 16, "by DFT, until clearly higher": 1}, "in_PBE0-D3(BJ)": {"bonds_to_the_centre": [{"ligand": "Me", "count": 2, "distances_Å": {"Bi–C": 2.253}, "bond_order": 0.97, "relaxed_force_constant_N_per_m": 180, "ligand's_intrinsic_charge_e": -0.23}], "angles_degrees": {"C–Bi–C": [92]}, "centre's_charge_e": {"intrinsic": 0.46, "Bader": 0.62}, "centre's_intrinsic_spin_population": 1.03, "dipole_moment_D": 0.12, "highest_filled_level_eV": -5.34, "orbital_gap_eV": 3.03, "zero_point_energy_kJ_per_mol": 186.1, "entropy_at_298_K_J_per_mol_K": 333, "strongest_harmonic_infrared_bands_[cm⁻¹,km/mol]": [[478, 44], [803, 18], [1453, 11], [3060, 27], [3169, 14]], "atoms_Å": "Bi 0.000 0.000 0.000; C 0.480 -0.952 -1.985; H -0.381 -0.852 -2.646; H 0.712 -2.006 -1.841; H 1.336 -0.442 -2.425; C -0.292 2.024 -0.948; H -1.078 1.960 -1.699; H 0.639 2.332 -1.423; H -0.571 2.747 -0.183"}}, {"species": "SH", "name": "sulfanyl radical", "formula": "HS", "smiles": "[SH]", "spin": "doublet", "⟨S²⟩_in_ωB97M-V": 0.753}], "run_times": ["search over shapes, conformers and spins, with the learned potential OrbMol-v2, 3 runs (2 to 11 atoms): 11 to 37 s each on 4 vCPUs (AMD EPYC).", "PBE0-D3(BJ) relaxations and vibrations, in the DFT code, 3 runs (2 to 11 atoms): 5 to 160 s each on 4 vCPUs (AMD EPYC).", "single points in four functionals, with PBE0's charges and bond orders, in the DFT code, 3 runs (2 to 11 atoms): 8 to 91 s each on 4 vCPUs (AMD EPYC).", "PBE0 single points without and with spin–orbit coupling, in the DFT code, 3 runs (2 to 11 atoms): 4 to 11 s each on 4 vCPUs (AMD EPYC).", "CCSD(T) in a triple-zeta basis, and MP2 in a quadruple-zeta one, in the DFT code, 2 runs (9 to 11 atoms): 40 to 61 s each on 16 vCPUs (AMD EPYC).", "CCSD(T) in a triple-zeta basis, and MP2 in a quadruple-zeta one, in the DFT code (2 atoms): 4 s on 4 vCPUs (AMD EPYC).", "PBE0-D3(BJ) single points of the two unrelaxed fragments, in the DFT code (9 atoms): 6 s on 4 vCPUs (AMD EPYC)."]}